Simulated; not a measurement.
{"formula": "Cd5(PO4)3Cl", "space_group": "P6_3/m", "property": "refractive index and optical absorption", "method": {"name": "r²SCAN by independent particles, moved to HSE06's gap, without excitons, local fields, phonons or spin–orbit coupling", "program": "dft", "known_error": "In our tests on 54 crystals with direct gaps over 1.2 eV, it missed the refractive index measured below the gap by 3% on average, while Abbe numbers were about a quarter too high, and absorption near the edge was often only half the measured."}, "notes": ["The onsets share the error of HSE06's gap. In our tests on 31 oxides and halides of Zn, Cd, Ga, In, Ge, Sn or Sb, HSE06's gap was nearly always narrower than the measured one, by 0.55 eV on average.", "The remaining notes are on the crystal's structure and ground state.", "The gap in r²SCAN is typically 20 to 30% too narrow, by our tests."], "values": {"refractive_index_at_long_wavelengths": 1.79, "electronic_permittivity": 3.21, "refractive_index_at_589_nm": 1.81, "birefringence_at_long_wavelengths": 0.002, "birefringence_at_589_nm": 0.002, "abbe_number": 52, "onset_of_direct_absorption_at_1_per_μm_eV": 5.18, "onset_above_band_gap_eV": 1.22, "onset_of_direct_absorption_at_10_per_μm_eV": 6.16, "direct_absorption_at_589_nm_per_μm": 0, "efficiency_of_an_ideal_solar_cell_0.5_μm_thick_by_direct_absorption_percent": 0.0}, "structure": {"cell": {"a": 9.753, "c": 6.493}, "sites": [["Cd", "4f", "1/3", "2/3", 0.0049], ["Cd", "6h", 0.2745, 0.024, 0.25], ["P", "6h", 0.4053, 0.3783, 0.25], ["O", "6h", 0.149, 0.6441, 0.25], ["O", "6h", 0.5429, 0.1334, 0.25], ["O", "12i", 0.0765, 0.3459, 0.5597], ["Cl", "2a", 0, 0, 0.25]], "relaxed_in": "r²SCAN", "starting_structure": "a measured one from the Crystallography Open Database"}, "ground_state": {"method": "r²SCAN", "program": "dft", "energy_above_hull_meV_per_atom": 0, "magnetic_order": "none"}, "notes_on_the_results": {"notes": ["Every transition is moved up by 0.96 eV, which makes the least direct gap 3.96 eV, as in HSE06. That is also its band gap.", "The transition across r²SCAN's least direct gap, at Γ, is weak: its Kane energy 2|p|²/m is 0.12 eV, as a mean over polarisations (0.00 across c and 0.35 along c). The first transition at that point whose mean Kane energy is 1 eV or more lies 1.50 eV higher.", "Direct absorption that is under 1 per μm, but can still matter in a thick piece, begins at the least direct gap of 3.96 eV.", "Some polarisation reaches 1 per μm at 5.14 eV, and at 5.43 eV all of them do, a spread of 0.29 eV. By axis, it is first reached at 5.14 eV across c and 5.43 eV along c.", "Up to 11 eV, the mean ε₂, smoothed by 0.1 eV, has a peak of 2.8 at 7.8 eV."]}, "run_times": {"this_property": ["HSE06 single point with band energies (42 atoms, 36 k-points, bands at 2 k-points): 62 s on 32 vCPUs (AMD EPYC).", "r²SCAN single point with independent-particle optics (42 atoms, 45 k-points, 312 bands, k·p interpolation between the k-points): 1.8 min on 4 vCPUs (AMD EPYC).", "r²SCAN single point with independent-particle optics (42 atoms, 45 k-points, 1 k-point for the optics, 64 empty bands): 17 s on 16 vCPUs (AMD EPYC).", "Together these used 45 vCPU-minutes."]}}